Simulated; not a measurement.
{"formula": "Hf2CuIn", "space_group": "P4/mmm", "property": "optical response and colour of a metal", "method": {"name": "r²SCAN", "program": "dft", "known_error": "In our tests on 21 metals, its reflectance near 633 nm missed the measured one by 4 percentage points in the median, but by 19 to 28 in copper, TiN and AuAl₂, and in an earlier test by 38 in VN."}, "notes": ["The spectrum is that of independent particles, without local fields or spin–orbit coupling. The free electrons' damping isn't calculated, but taken as 0.1 eV. The transitions between bands are smeared by 0.1 eV, and their lifetimes, which would smooth peaks and dips, are left out.", "A reflectance is a flat surface's at normal incidence, and the colour is that of its mirror reflection in daylight. They and ε are means over polarisations. The film is free-standing and has that mean ε, and the sunlight is AM1.5G. The sphere is far smaller than the wavelength, and a value for a range is a mean over photon energy.", "r²SCAN puts the filled d bands of Cu too high, so any transitions from them begin too low, in a true metal by some tenths of an eV.", "The lowest plasmon is taken as the first energy at which ε₁ rises through zero with an ε₂ under 2, or under 5 if that zero is sharp. The strongest peak of energy loss can lie far higher. Over 8 eV ε₁ often grazes zero, so the plasmon can be many eV wide, and another zero could have counted. Its energy hasn't been tested against measurement."], "structure": {"cell": {"a": 3.091, "c": 7.923}, "sites": [["Hf", "2g", 0, 0, 0.2203], ["Cu", "1c", 0.5, 0.5, 0], ["In", "1d", 0.5, 0.5, 0.5]], "relaxed_in": "r²SCAN", "starting_structure": "a calculated one from the Alexandria database"}, "values": {"unscreened_plasma_energy_of_free_electrons_eV": 3.68, "least_unscreened_plasma_energy_over_polarisations_eV": 3.28, "polarisation_of_plasmon_and_onset": "across c", "lowest_plasmon_eV": 14.36, "interband_onset_eV": null, "reflectance_percent": {"450 nm": 43, "550 nm": 49, "633 nm": 55, "650 nm": 57}, "permittivity_at_633_nm": {"ε1": -3.8, "ε2": 16}, "interband_ε2": {"0.5 eV": 85, "0.75 eV": 62, "1 eV": 39, "1.25 eV": 26, "1.5 eV": 30, "2 eV": 15, "3 eV": 13, "5 eV": 8.9}, "plasmonic_quality_−ε1/ε2_at_633_nm": 0.24, "colour_CIELAB": {"L*": 76, "a*": 2, "b*": 7, "C*": 7}, "sunlight_absorbed_by_an_opaque_piece_percent": 42, "daylight_through_a_10_nm_film_percent": 31, "width_of_hyperbolic_range_eV": 0.0, "absorption_of_a_small_sphere_in_water_um2_per_um3": {"400 to 700 nm": 18, "700 to 1350 nm": 5.1}, "mean_interband_ε2_from_800_to_2500_nm": 46}, "ground_state": {"method": "r²SCAN", "program": "dft", "energy_above_hull_meV_per_atom": 101, "magnetic_order": "none"}, "notes_on_the_results": {"notes": ["The free electrons' plasma energy is 3.68 eV (3.9 across c and 3.3 along c). The plasmon is given for light polarised across c, where the crystal conducts best. That polarisation's ε₁ first rises through zero at 2.14 eV, but with an ε₂ of 14 that is too damped to count as a plasmon. The lowest zero that is sharp, or has little loss, is the plasmon at 14.36 eV.", "Up to 8 eV, the mean ε₂ of the transitions between bands has local peaks of 89 at 0.6 eV and 11 at 5.6 eV. For light polarised across c, the ε₂ of the transitions between bands is already over 1 at 0.3 eV, the lowest energy that is looked at, so no onset is given. A clear window, in which it stays under 1 just above the plasmon, is looked for only where the plasmon lies under 5 eV.", "At 633 nm, depending on the polarisation, it reflects 54% across c and 58% along c, a contrast of 4 points.", "The absorption of a small sphere of it in water has no strong, clear peak between 0.5 and 5 eV, but rises to 54 μm² per μm³ by 5 eV. The sphere's plasmon needs ε₁ near −3.5 and a small ε₂.", "From 3.83 eV to 5.21 eV, ε₁ is negative for one polarisation and positive for another, and that is the widest of several such stretches. But to count as hyperbolic it has to be larger in size than ε₂ in both, and no such range is 0.05 eV wide. Within that stretch it comes nearest at 4.17 eV, where ε is −3.6 + 13i across c and 3.2 + 12i along c."]}, "run_times": {"this_property": ["r²SCAN single point with independent-particle optics (4 atoms, 768 k-points, 192-point k-mesh for the optics, 76 bands, k·p interpolation between the k-points): 25 s on 4 vCPUs (Intel Xeon)."]}}